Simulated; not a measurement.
{"formula": "CrNi2Ir", "space_group": "I-4m2", "property": "surface energy and work function", "of": {"face": "(1 1 2)", "termination": "CrNi2Ir, with CrNi2Ir at 2.09 Å beneath it as cut"}, "method": {"name": "r²SCAN on a slab", "program": "dft", "known_error": "In our r²SCAN tests on four faces of Fe and Ni, work functions were 0.25 to 1.0 eV too low, and Fe's mean surface energy matched measurement; other magnets' are untested."}, "notes": ["The slab was started in the crystal's magnetic order, and no other was tried at the face.", "The surface stress is rough: in our test on one face of a metal, it went from 0.8 to 1.9 N/m with the mesh and the thickness.", "The moments are sizes, for each element's outermost atoms, however deep those lie. Each is within a sphere whose radius is about 0.4 of its atom's shortest bond, so a change in that bond at the face changes the value by that alone.", "The cut breaks 17.5 Cr–Ni (2.56 to 2.57 Å), 17.5 Ni–Ir (2.56 to 2.57 Å), 8.8 Cr–Ir (2.57 Å) and 8.8 Ni–Ni (2.57 Å) bonds per nm², for the two new faces together.", "The slab is bare and stoichiometric. A learned potential (PET-OMat) chose its cut and starting positions, from which r²SCAN relaxed it. A reconstruction may have been missed, and no other thickness was tried.", "The values leave out spin–orbit coupling.", "The remaining notes are on the crystal's structure and ground state.", "r²SCAN puts the magnetic metals Cr, Fe and Co too low in energy beside many of their compounds, so one that has been made can seem unstable, most of all where that element is among its competing phases.", "r²SCAN can give a metal moments that are too large, or that the real one lacks, and can choose the wrong order."], "values": {"surface_energy_J_per_m2": 2.31, "work_function_eV": 4.91, "tensile_surface_stress_averaged_over_directions_N_per_m": 1.7, "outer_atoms_move_out_from_slab_middle_A": {"Cr": 0.02, "Ni": -0.02, "Ir": -0.07}, "moment_within_spheres_of_topmost_atoms_μB": {"Cr": 2.99, "Ni": 0.55}, "their_moment_within_spheres_in_the_crystal_μB": {"Cr": 2.25, "Ni": {"least": 0, "greatest": 0.5}}}, "structure": {"cell": {"a": 3.621, "c": 7.285}, "sites": [["Cr", "2a", 0, 0, 0], ["Ni", "2b", 0, 0, 0.5], ["Ni", "2c", 0, 0.5, 0.25], ["Ir", "2d", 0, 0.5, 0.75]], "relaxed_in": "r²SCAN", "starting_structure": "a calculated one from the Alexandria database", "slab": {"atoms": 24, "thickness_A": 12.6, "surface_cell": {"a": 4.45, "b": 5.12, "gamma": 90.0}}}, "ground_state": {"method": "r²SCAN", "program": "dft", "energy_above_hull_meV_per_atom": 42, "magnetic_order": "antiferromagnetic"}, "run_times": {"this_property": ["The learned potential PET-OMat, first guess at the structure, which DFT may not use (8 atoms): 8 s on 4 vCPUs (AMD EPYC).", "The learned potential PET-OMat, screening and relaxations of candidate slabs, 3 runs (at most 96 atoms): from 19 s (1 face) to 2.3 min (13 faces) on 16 vCPUs, summing to 3.5 min.", "r²SCAN relaxation in a fixed cell, 4 runs (spin-polarised, cell with vacuum, 5 steps): from 2.2 min (24 atoms, 72 k-points) to 3.9 min (32 atoms, 54 k-points) on 16 vCPUs, summing to 13 min.", "r²SCAN single point, 7 runs (spin-polarised): from 38 s (8 atoms, 2,178 k-points) to 3.4 min (32 atoms, 104 k-points, cell with vacuum) on 16 vCPUs (AMD EPYC), summing to 14 min.", "Together these used 8.2 vCPU-hours.", "These runs were for 4 cuts of its faces together."]}}